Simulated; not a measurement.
{"formula": "Ba2ZnFe2F14", "space_group": "Pc", "property": "Bader charges", "method": {"name": "r²SCAN+U (U = 2.5 eV on Fe), with Bader's analysis of the density", "program": "our DFT code", "known_error": "In our tests on over 100 crystals, our DFT code's and VASP's mean charges of an element differed by 0.01 e in the median, and by about 0.3 e at most, in perchlorates, where our DFT code's match a calculation with all the electrons."}, "notes": ["Sites are numbered by element in the order of the structure's list, and are given only where an element's atoms differ by 0.05 e or more.", "A Bader charge is not an oxidation state: in a salt it's usually smaller, and in an alloy it also counts how the atoms share the space.", "Our own script averages the atoms' charges, and gives any maximum of the density on a bond between two like atoms of a non-metal or metalloid to those atoms.", "The remaining notes are on the crystal's structure and ground state.", "In our tests on five chlorides and bromides, the gap in r²SCAN with a U was up to 1.5 eV too narrow. We have tested no fluoride, whose gap may be several eV too narrow.", "r²SCAN+U can choose the wrong magnetic order, or give one to a crystal that really has none."], "values": {"mean_charges_e": {"Ba": 1.78, "Zn": 1.57, "Fe": 2.17, "F": -0.68}, "charges_of_unlike_sites_e": {"Fe1": 2.23, "Fe2": 2.11, "F1": -0.78, "F2": -0.73, "F3": -0.58, "F4": -0.78, "F5": -0.71, "F6": -0.36, "F7": -0.7, "F8": -0.57, "F9": -0.6, "F10": -0.73, "F11": -0.65, "F12": -0.79, "F13": -0.76, "F14": -0.74}, "mean_basin_volumes_Å3": {"Ba": 23.0, "Zn": 8.2, "Fe": 6.9, "F": 13.7}}, "structure": {"cell": {"a": 5.644, "b": 9.885, "c": 9.357, "beta": 94.09}, "sites": [["Ba", "2a", 0, 0.0411, 0], ["Ba", "2a", 0.504, 0.4605, 0.0024], ["Zn", "2a", 0.0523, 0.3564, 0.6963], ["Fe", "2a", 0.5436, 0.1291, 0.6957], ["Fe", "2a", 0.9361, 0.3461, 0.3085], ["F", "2a", 0.0263, 0.4342, 0.5002], ["F", "2a", 0.0887, 0.1878, 0.3649], ["F", "2a", 0.1404, 0.2913, 0.8908], ["F", "2a", 0.2141, 0.4633, 0.252], ["F", "2a", 0.2547, 0.0555, 0.7457], ["F", "2a", 0.3177, 0.2253, 0.0777], ["F", "2a", 0.3841, 0.2916, 0.6436], ["F", "2a", 0.4935, 0.0612, 0.5229], ["F", "2a", 0.6195, 0.1976, 0.867], ["F", "2a", 0.6388, 0.3176, 0.3777], ["F", "2a", 0.7257, 0.0187, 0.2462], ["F", "2a", 0.7751, 0.4654, 0.7544], ["F", "2a", 0.8404, 0.2921, 0.1193], ["F", "2a", 0.8496, 0.2029, 0.6355]], "relaxed_in": "r²SCAN+U (U = 2.5 eV on Fe)", "starting_structure": "a calculated one from the Materials Project"}, "ground_state": {"method": "r²SCAN+U", "program": "our DFT code", "energy_above_hull_meV_per_atom": 57, "magnetic_order": "antiferromagnetic"}, "run_times": {"this_property": ["Our DFT code, r²SCAN+U single point with Bader charges (38 atoms, 84 k-points, spin-polarised): 3.8 min on 16 vCPUs (AMD EPYC)."]}}